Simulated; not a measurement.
{"material": "ZrO2 with Y on 6.25% of the cation sites and compensating vacancies on 1.56% of the O sites, as a (001) film at -2% biaxial strain", "series": ["Fluorite oxides with 2 Y on cation sites and 1 anion vacancy, in a cell of 32 formula units, as a (001) film at -2% strain: the host changes", "ZrO2 with 2 X on cation sites and 1 anion vacancy, in a cell of 32 formula units, as a (001) film at -2% strain: the element X changes", "ZrO2 with 2 Y on cation sites and 1 anion vacancy, in a cell of 32 formula units, as a (001) film: the strain changes", "ZrO2 with 2n Y on cation sites and n anion vacancies, in a cell of 32 formula units, as a (001) film at -2% strain: the number n changes"], "method": "Plane-wave PAW DFT in our DFT code, with static nuclei, in a neutral periodic cell of 32 formula units, Zr30Y2O63. Structures were searched with the learned potential PET-MAD, which also proposed the steps, and relaxed on r²SCAN+rVV10's forces at the k-point (¼, ¼, ¼). Values in r²SCAN, PBEsol and LDA are each relaxed again in that functional, on its own lattice, and HSE06's are single points on the r²SCAN+rVV10 structures. Energies, gaps and charges are taken on four k-points that include Γ, after a search for lower electronic states, which also tries spin in the main method, and in the others if the gap is narrow. A gap is between the last filled and the first empty level there, a defect's included. The smooth cutoff is centred at 570 eV, or 510 eV in HSE06. The film is a bulk cell with no surfaces, whose plane is held at this strain from the same composition's stress-free polar phase (positive is tensile). It can stretch and shear out of that plane. The polar phase's long axis is a, its polar and spacer layers alternate along b, and its polar axis is c. Space groups are those of the pure oxides. The starting state was tested for a plateau by relaxing its atoms further, towards 0.001 eV/Å, and then its cell if they moved, and any fall of over 0.5 meV per formula unit was kept. The reversed states and any minimum on a route weren't tested so. The cations are in one fixed quasi-random arrangement. Coordinations are Hoppe's effective ones, with their weighted bond lengths. The dopants' and vacancies' sites aren't searched again in the reversed state, so it can differ in energy. Uniform reversal is a climbing elastic band on which the rows of anions along c are held in step, as is the ions' net shift along a and b. The atoms are otherwise free. A barrier is its top over the starting state. That top wasn't tested for a second unstable direction, so a lower way may lie beside it. The polarisation is half the charge that a reversal moves along c, by Berry phases. Those phases, and the images' and the reversed state's energies, are at (¼, ¼, ¼). The steepest slope is the field along c at which the band's own path would run downhill throughout. Nothing is relaxed in a field, so it only estimates the intrinsic coercive field. Real films switch by nuclei and moving walls, at lower fields. The free path holds no atoms, and its barrier depends on the cell's size. It was searched with PET-MAD, on which its way between the saddles rests. The other methods have only the saddle that is highest in the main one.", "known_errors": ["The checks against measurements give mean differences, for r²SCAN+rVV10 unless another method is named. Our marks were set beforehand. A value's is in brackets, and changes between compositions or stresses have to be within 50% of their size, with 80% going the right way.", "The polarisation by the tetragonal route, against spontaneous ones inferred from Y-doped HfO2 films: 12% off on 3 values (mark 20%). This met our marks.", "That polarisation, against √3 times the remanent one of (111) HfO2 films with Ce, Y or Zr: 2.1 times as large on 5 values (mark 20%); the changes are 46% off; 2 of 2 go the right way. This missed our marks. A remanent value counts only the part of a film that is polar and switches.", "The steepest slope of a uniform reversal's energy against its polarisation, on the route where it's least, against the coercive fields along c of (111) HfO2 films with Ce, Y or Zr: 7.7 times as large on 5 values (mark 50%). This missed our marks. Films switch by nuclei and moving walls.", "Barriers have no measured values. Other dopants weren't checked, nor the effects of vacancies or strain.", "VASP's r²SCAN+rVV10 differs by 4% on 22 barriers (of 74 meV per formula unit on average).", "In undoped crystals, on 24 barriers (of 106 meV per formula unit on average), the differences from the RPA are 5% for r²SCAN+rVV10, 7% for r²SCAN, 5% for PBEsol, 9% for LDA and 12% for HSE06.", "The free path is searched twice, the second time harder, and the lower sound one is kept. ", "Our DFT code warns that the Berry phases' mesh is coarse, but 2×2×4 k-points changed 15 polarisations by 0.3% at most.", "Another quasi-random arrangement of the dopants changed 48 uniform barriers by 11% on average, and 37 meV per formula unit at most."], "starting_state": {"r²SCAN+rVV10": {"a_b_c_A": [5.175, 4.975, 5.182], "angles_deg": [89.7, 89.9, 90.0], "volume_per_cation_site_A3": 33.35, "by_element": {"Y": {"coordination": 6.4, "bond_A": 2.244, "bader_charge_e": 2.23}, "Zr": {"coordination": 6.7, "bond_A": 2.129, "bader_charge_e": 2.68}, "O": {"coordination": 3.4, "bond_A": 2.132, "bader_charge_e": -1.35}}, "mean_anion_shifts_from_fluorite_A": {"tetragonal_along_a": 0.332, "polar_along_c": 0.282, "antipolar_along_c": 0.277}, "mean_stress_in_the_plane_GPa": -9.4}, "gap_eV": {"r²SCAN+rVV10": 3.75, "HSE06": 4.85}}, "uniform_reversal": {"by the tetragonal structure": {"motion": "The threefold oxygens go back through their fluorite sites, and the same layers end polar.", "barrier_meV_per_formula_unit": {"r²SCAN+rVV10": 32.0, "r²SCAN": 32.1, "HSE06": 30.0}, "polarisation_uC_per_cm2": {"r²SCAN+rVV10": 53.6, "r²SCAN": 52.3, "PBEsol": 54.0, "LDA": 54.1}, "steepest_slope_as_a_field_there_and_back_MV_per_cm": {"r²SCAN+rVV10": [7.6, 7.0], "r²SCAN": [7.6, 5.6], "PBEsol": [7.4, 6.8], "LDA": [10.2, 9.7]}, "reversed_state's_energy_meV_per_formula_unit": {"r²SCAN+rVV10": 16.6, "r²SCAN": 16.3, "PBEsol": 15.1, "LDA": 14.9}, "r²SCAN+rVV10": {"tetragonal_minimum": "yes", "note": "A structure on the way lies below both polar states, so they're only metastable against it.", "anions'_mean_travel_against_the_cations_A": 0.553, "effective_charge_of_an_anion_over_that_travel_e": -2.05, "images": {"charge_switched_uC_per_cm2": [0.0, 6.8, 14.5, 24.2, 31.6, 41.1, 52.6, 64.5, 75.6, 85.8, 92.9, 100.1, 107.1], "energy_meV_per_formula_unit": [0.0, 5.4, 17.0, 24.2, 19.8, 6.7, -3.1, 7.5, 24.5, 31.8, 28.4, 20.9, 16.6], "largest_force_left_eV_per_A": 0.04}}, "top": {"r²SCAN+rVV10": {"a_b_c_A": [5.175, 4.975, 5.177], "angles_deg": [90.8, 90.1, 90.0], "volume_per_cation_site_A3": 33.32, "by_element": {"Y": {"coordination": 6.8, "bond_A": 2.247, "bader_charge_e": 2.24}, "Zr": {"coordination": 6.5, "bond_A": 2.128, "bader_charge_e": 2.69}, "O": {"coordination": 3.4, "bond_A": 2.134, "bader_charge_e": -1.35}}, "mean_anion_shifts_from_fluorite_A": {"tetragonal_along_a": 0.277, "polar_along_c": -0.154, "antipolar_along_c": -0.127}, "mean_stress_in_the_plane_GPa": -9.6}, "gap_eV": {"r²SCAN+rVV10": 4.05, "HSE06": 5.15}}}, "with the layers changing roles": {"motion": "The spacer layers turn polar as the polar ones turn into spacers. Halfway is the Pbcn structure, or the tetragonal one where the antipolar shift vanishes.", "barrier_meV_per_formula_unit": {"r²SCAN+rVV10": 37.2, "r²SCAN": 36.8, "PBEsol": 34.6, "HSE06": 34.5}, "polarisation_uC_per_cm2": {"r²SCAN+rVV10": 53.2, "r²SCAN": 51.9, "PBEsol": 53.5, "LDA": 53.7}, "steepest_slope_as_a_field_there_and_back_MV_per_cm": {"r²SCAN+rVV10": [8.2, 6.1], "r²SCAN": [7.5, 5.1], "PBEsol": [7.8, 5.8], "LDA": [10.8, 8.8]}, "reversed_state's_energy_meV_per_formula_unit": {"r²SCAN+rVV10": 22.3, "r²SCAN": 21.9, "PBEsol": 22.0, "LDA": 22.6}, "antipolar_shift_near_halfway_A": {"r²SCAN+rVV10": 0.01, "r²SCAN": 0.01, "PBEsol": 0.01, "LDA": 0.01}, "r²SCAN+rVV10": {"anions'_mean_travel_against_the_cations_A": 0.549, "effective_charge_of_an_anion_over_that_travel_e": -2.05, "images": {"charge_switched_uC_per_cm2": [0.0, 11.1, 21.6, 31.7, 40.9, 48.5, 53.6, 58.7, 66.7, 75.9, 86.2, 95.9, 106.4], "energy_meV_per_formula_unit": [0.0, 11.7, 24.4, 22.1, 11.1, 3.6, 2.0, 4.1, 14.5, 29.7, 37.1, 30.9, 22.3], "largest_force_left_eV_per_A": 0.03}}, "top": {"r²SCAN+rVV10": {"a_b_c_A": [5.175, 4.975, 5.178], "angles_deg": [90.2, 90.5, 90.0], "volume_per_cation_site_A3": 33.33, "by_element": {"Y": {"coordination": 6.7, "bond_A": 2.251, "bader_charge_e": 2.23}, "Zr": {"coordination": 6.5, "bond_A": 2.126, "bader_charge_e": 2.69}, "O": {"coordination": 3.3, "bond_A": 2.132, "bader_charge_e": -1.35}}, "mean_anion_shifts_from_fluorite_A": {"tetragonal_along_a": 0.28, "polar_along_c": -0.154, "antipolar_along_c": 0.14}, "mean_stress_in_the_plane_GPa": -9.9}, "gap_eV": {"r²SCAN+rVV10": 3.97, "HSE06": 5.08}}}, "across the cation planes": {"motion": "The threefold oxygens go on through a plane of cations, by the Pbcm structure. That moves charge the opposite way to the other two routes.", "barrier_meV_per_formula_unit": {"r²SCAN+rVV10": 120.0, "r²SCAN": 130.8, "PBEsol": 120.4, "LDA": 119.7, "HSE06": 148.4}, "polarisation_uC_per_cm2": {"r²SCAN+rVV10": 65.6, "r²SCAN": 66.4, "PBEsol": 65.9, "LDA": 67.4}, "steepest_slope_as_a_field_there_and_back_MV_per_cm": {"r²SCAN+rVV10": [15.6, 16.8], "r²SCAN": [16.4, 17.3], "PBEsol": [17.1, 17.9], "LDA": [17.6, 18.5]}, "reversed_state's_energy_meV_per_formula_unit": {"r²SCAN+rVV10": 2.0, "r²SCAN": 2.2, "PBEsol": 1.9}, "r²SCAN+rVV10": {"anions'_mean_travel_against_the_cations_A": 0.71, "effective_charge_of_an_anion_over_that_travel_e": -1.96, "images": {"charge_switched_uC_per_cm2": [0.0, 6.9, 18.0, 33.0, 52.3, 75.4, 88.8, 102.2, 114.1, 123.7, 131.2], "energy_meV_per_formula_unit": [0.0, 5.4, 31.1, 79.0, 112.6, 119.5, 107.4, 71.0, 30.1, 8.1, 2.0], "largest_force_left_eV_per_A": 0.04}}, "top": {"r²SCAN+rVV10": {"a_b_c_A": [5.175, 4.975, 5.138], "angles_deg": [90.2, 90.1, 90.0], "volume_per_cation_site_A3": 33.07, "by_element": {"Y": {"coordination": 6.1, "bond_A": 2.251, "bader_charge_e": 2.23}, "Zr": {"coordination": 6.3, "bond_A": 2.123, "bader_charge_e": 2.67}, "O": {"coordination": 3.2, "bond_A": 2.12, "bader_charge_e": -1.34}}, "mean_anion_shifts_from_fluorite_A": {"tetragonal_along_a": 0.381, "polar_along_c": 0.682, "antipolar_along_c": 0.675}, "mean_stress_in_the_plane_GPa": -5.2}, "gap_eV": {"r²SCAN+rVV10": 3.34, "HSE06": 4.44}}}}, "easiest_uniform_route": {"r²SCAN+rVV10": "by the tetragonal structure", "r²SCAN": "by the tetragonal structure", "LDA": "by the tetragonal structure", "HSE06": "by the tetragonal structure"}, "lowest_free_path_found": {"search": "PET-MAD relaxed 14 paths, towards 3 reversed states. The one that was kept, by its r²SCAN+rVV10 top, began as the route by the tetragonal structure, taken as a moving front. It has 2 high summits in PET-MAD, of which r²SCAN+rVV10 refined 1.", "barrier_meV_per_formula_unit": {"r²SCAN+rVV10": 25.5, "r²SCAN": 26.3, "PBEsol": 23.4, "LDA": 17.3, "HSE06": 24.7}, "r²SCAN+rVV10": {"barrier_eV_per_cell": 0.82, "barrier_over_the_lowest_uniform_one": 0.8, "rows_of_oxygen_at_the_top": {"under a fifth of the way": 0, "on their way": 4, "over four fifths of the way": 4}}, "top": {"r²SCAN+rVV10": {"a_b_c_A": [5.175, 4.975, 5.178], "angles_deg": [91.2, 90.0, 90.0], "volume_per_cation_site_A3": 33.32, "by_element": {"Y": {"coordination": 6.8, "bond_A": 2.257, "bader_charge_e": 2.24}, "Zr": {"coordination": 6.6, "bond_A": 2.13, "bader_charge_e": 2.69}, "O": {"coordination": 3.4, "bond_A": 2.137, "bader_charge_e": -1.35}}, "mean_anion_shifts_from_fluorite_A": {"tetragonal_along_a": 0.279, "polar_along_c": -0.164, "antipolar_along_c": -0.138}, "mean_stress_in_the_plane_GPa": -9.1}, "gap_eV": {"r²SCAN+rVV10": 4.13, "HSE06": 5.23}}}, "changes": {"from": "ZrO2 with Y on 6.25% of the cation sites and compensating vacancies on 1.56% of the O sites, as a (001) film at 0% biaxial strain", "the barrier to uniform reversal by the tetragonal structure, in meV per formula unit": {"r²SCAN+rVV10": 0.1, "r²SCAN": 0.4, "LDA": -4.0, "HSE06": -1.4, "methods_agree_on_the_sign": "too close to tell"}, "the barrier to uniform reversal with the layers changing roles, in meV per formula unit": {"r²SCAN+rVV10": 3.1, "r²SCAN": 4.1, "PBEsol": 1.0, "HSE06": 2.1, "methods_agree_on_the_sign": "too close to tell"}, "the barrier to uniform reversal across the cation planes, in meV per formula unit": {"r²SCAN+rVV10": -15.7, "r²SCAN": -16.7, "PBEsol": -18.7, "LDA": -17.4, "HSE06": -19.2, "methods_agree_on_the_sign": "yes"}, "the barrier on the lowest free path found, in meV per formula unit": {"r²SCAN+rVV10": -2.5, "PBEsol": -4.3, "LDA": -6.4, "HSE06": -3.4, "methods_agree_on_the_sign": "too close to tell"}, "the polarisation that reverses by the tetragonal structure, in μC/cm²": {"r²SCAN+rVV10": 5.6, "r²SCAN": 6.1, "PBEsol": 5.2, "LDA": 3.9, "methods_agree_on_the_sign": "yes"}, "the polarisation that reverses across the cation planes, in μC/cm²": {"r²SCAN+rVV10": -1.0, "r²SCAN": -1.5, "PBEsol": -0.6, "LDA": 0.6, "methods_agree_on_the_sign": "no"}}, "r²SCAN+rVV10_structure_at_the_top_by_the_tetragonal_structure": {"cell_A": [[10.35, 0.0, 0.0], [0.0, 9.95, 0.0], [-0.01, -0.137, 10.354]], "fractional_positions": {"Y": "0.9898 0.0065 0.0265; 0.2510 0.5069 0.2803", "Zr": "0.9880 0.0081 0.5314; 0.0162 0.2441 0.2803; 0.0049 0.2508 0.7782; 0.9937 0.5088 0.0303; 0.9905 0.5044 0.5257; 0.0131 0.7515 0.2758; 0.0091 0.7454 0.7784; 0.2567 0.0033 0.2755; 0.2566 0.0023 0.7745; 0.2356 0.2380 0.0133; 0.2372 0.2436 0.5315; 0.2574 0.5078 0.7803; 0.2416 0.7484 0.0270; 0.2376 0.7417 0.5295; 0.4919 0.0056 0.0267; 0.4870 0.0061 0.5281; 0.5134 0.2400 0.2851; 0.5037 0.2497 0.7802; 0.5103 0.5110 0.0150; 0.4893 0.5073 0.5260; 0.5105 0.7416 0.2768; 0.5079 0.7508 0.7742; 0.7647 0.0092 0.2837; 0.7567 0.0093 0.7786; 0.7353 0.2460 0.0340; 0.7374 0.2444 0.5333; 0.7626 0.5063 0.2792; 0.7616 0.5105 0.7780; 0.7417 0.7524 0.0298; 0.7393 0.7455 0.5261", "O": "0.1431 0.1227 0.1508; 0.1097 0.1075 0.3984; 0.1373 0.1111 0.6487; 0.1143 0.1228 0.8949; 0.1124 0.3696 0.1313; 0.1585 0.3534 0.3903; 0.0808 0.3558 0.6272; 0.1576 0.3634 0.8760; 0.1388 0.6227 0.1411; 0.1057 0.6187 0.4024; 0.1403 0.6093 0.6500; 0.1112 0.6159 0.8978; 0.0986 0.8637 0.1370; 0.1753 0.8542 0.3753; 0.0808 0.8545 0.6232; 0.1615 0.8598 0.8772; 0.3877 0.1576 0.1448; 0.3593 0.1370 0.4029; 0.3880 0.1356 0.6539; 0.3584 0.1279 0.8976; 0.4177 0.3924 0.3693; 0.3365 0.3900 0.6323; 0.3977 0.3790 0.9054; 0.3947 0.6149 0.1462; 0.3666 0.6453 0.4077; 0.3890 0.6343 0.6541; 0.3650 0.6337 0.8999; 0.3390 0.8985 0.1201; 0.4242 0.9019 0.3631; 0.3339 0.8926 0.6213; 0.4108 0.8913 0.8729; 0.6375 0.1085 0.1522; 0.6138 0.1086 0.4053; 0.6347 0.1159 0.6538; 0.6047 0.1249 0.9021; 0.5727 0.3581 0.1294; 0.6717 0.3512 0.3739; 0.5815 0.3579 0.6285; 0.6544 0.3736 0.8850; 0.6486 0.6130 0.1446; 0.6101 0.6070 0.3952; 0.6401 0.6130 0.6455; 0.6144 0.6248 0.8924; 0.5781 0.8501 0.1198; 0.6705 0.8496 0.3678; 0.5815 0.8571 0.6231; 0.6590 0.8700 0.8824; 0.8826 0.1478 0.1587; 0.8637 0.1424 0.4068; 0.8868 0.1404 0.6530; 0.8525 0.1465 0.8995; 0.8369 0.3987 0.1176; 0.9191 0.3998 0.3660; 0.8326 0.3970 0.6229; 0.9132 0.4009 0.8717; 0.8944 0.6381 0.1534; 0.8590 0.6382 0.4030; 0.8896 0.6396 0.6515; 0.8618 0.6410 0.9038; 0.8339 0.8924 0.1311; 0.9209 0.8999 0.3722; 0.8259 0.9031 0.6134; 0.9081 0.8954 0.8585"}}, "run_times": ["tighter r²SCAN+rVV10 relaxations of the phases in our DFT code, 6 runs (95 atoms): 59 to 178 s each on 8 vCPUs (AMD EPYC, Intel Xeon).", "one route's r²SCAN+rVV10 relaxations and elastic bands in our DFT code, with starts and steps from PET-MAD, 3 runs (95 atoms): 689 to 1,718 s each on 8 vCPUs (AMD EPYC, Intel Xeon).", "a search for paths with PET-MAD, and its r²SCAN+rVV10 saddles in our DFT code, 2 runs (95 atoms): 883 to 1,325 s each on 16 vCPUs (AMD EPYC, Intel Xeon).", "r²SCAN+rVV10 single points in our DFT code, with a search for lower electronic states and Bader charges (95 atoms): 4,182 s on 8 vCPUs (Intel Xeon).", "the phases, bands and saddle relaxed again in r²SCAN, in our DFT code, with steps from PET-MAD (95 atoms): 1,336 s on 8 vCPUs (AMD EPYC).", "tighter r²SCAN relaxations of the phases in our DFT code (95 atoms): 460 s on 8 vCPUs (Intel Xeon).", "r²SCAN single points in our DFT code, with a search for lower electronic states (95 atoms): 668 s on 8 vCPUs (AMD EPYC).", "the phases, bands and saddle relaxed again in PBEsol, in our DFT code, with steps from PET-MAD (95 atoms): 2,237 s on 8 vCPUs (Intel Xeon).", "tighter PBEsol relaxations of the phases in our DFT code (95 atoms): 242 s on 8 vCPUs (Intel Xeon).", "PBEsol single points in our DFT code, with a search for lower electronic states (95 atoms): 183 s on 8 vCPUs (Intel Xeon).", "the phases, bands and saddle relaxed again in LDA, in our DFT code, with steps from PET-MAD (95 atoms): 1,251 s on 8 vCPUs (Intel Xeon).", "tighter LDA relaxations of the phases in our DFT code (95 atoms): 483 s on 8 vCPUs (Intel Xeon).", "LDA single points in our DFT code, with a search for lower electronic states (95 atoms): 233 s on 8 vCPUs (Intel Xeon).", "HSE06 single points in our DFT code, with a search for lower electronic states (95 atoms): 2,271 s on 16 vCPUs (Intel Xeon).", "r²SCAN+rVV10 single points in our DFT code, with a search for lower electronic states and Berry phases (95 atoms): 2,983 s on 8 vCPUs (Intel Xeon).", "r²SCAN single points in our DFT code, with a search for lower electronic states and Berry phases (95 atoms): 5,068 s on 8 vCPUs (Intel Xeon).", "PBEsol single points in our DFT code, with a search for lower electronic states and Berry phases (95 atoms): 745 s on 8 vCPUs (Intel Xeon).", "LDA single points in our DFT code, with a search for lower electronic states and Berry phases (95 atoms): 391 s on 8 vCPUs (Intel Xeon)."]}